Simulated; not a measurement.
{"formula": "SrCu2F8", "space_group": "I422", "property": "Seebeck coefficient against doping and temperature", "of": {"carriers": "holes"}, "method": {"name": "Boltzmann equation at a constant relaxation time, on HSE06's bands with spin–orbit coupling", "program": "The DFT code and BoltzTraP2 26.3.1", "known_error": "In our only tests with gaps over 1 eV in r²SCAN, on three oxides and TiCoSb, whose gaps reach 2.2 eV, it fell short of all 14 measured coefficients, typically by a third. Our tests had bands that were fitted to HSE06's levels at fewer k-points."}, "notes": ["Each mass is that of one parabolic band with as many holes and the same conductivity or Seebeck coefficient.", "The values without an axis are for grains of all orientations side by side.", "While one sign of carrier conducts, the coefficient depends on how the relaxation time changes with energy, and not on its length. The second set of values has scattering in proportion to the density of states, which in doped crystals missed measurements by more, nearly always falling short, and sometimes had the wrong sign.", "The highest power factor is sought among the dopings of 10¹⁷ to 10²¹ per cm³ that give the coefficient the carriers' own sign, and leave the Fermi level within 0.5 eV of the gap.", "Doping only moves the Fermi level in the static crystal's bands, which is crude at 10²¹ per cm³. Phonon drag and polarons are left out, and whether the crystal can be so doped or so heated isn't calculated.", "The remaining notes are on the crystal's structure and ground state.", "In our tests on oxides and fluorides of Cu or Ag that is beyond divalent, the gap in r²SCAN was typically 45 to 65% narrower than HSE06's, which may itself be too wide."], "caution": "Some of these results are doubtful; see the notes after them.", "structure": {"cell": {"a": 5.426, "c": 10.891}, "sites": [["Sr", "2a", 0, 0, 0], ["Cu", "4d", 0, 0.5, 0.25], ["F", "16k", 0.1596, 0.3334, 0.8626]], "relaxed_in": "r²SCAN", "starting_structure": "a calculated one, made by putting other elements into a structure from the Materials Project or the Crystallography Open Database and relaxing it with the learned potential PET-OMat"}, "values": {"net_doping_per_cm3": [1e+18, 1e+19, 1e+20, 1e+21], "seebeck_coefficient_microvolt_per_K": {"300 K": [762, 563, 366, 183], "600 K": [850, 652, 454, 258], "900 K": [887, 689, 490, 292]}, "seebeck_coefficient_with_scattering_by_density_of_states_microvolt_per_K": {"300 K": [698, 499, 303, 118], "600 K": [788, 590, 392, 197], "900 K": [838, 640, 442, 245]}, "seebeck_coefficient_by_axis_microvolt_per_K": {"a": {"300 K": [758, 560, 363, 179], "600 K": [846, 648, 450, 254], "900 K": [884, 686, 487, 289]}, "c": {"300 K": [null, null, null, null], "600 K": [null, null, null, null], "900 K": [null, null, null, null]}}, "conductivity_over_relaxation_time_1e18_per_ohm_m_s": {"300 K": [null, null, null, null], "600 K": [null, null, null, null], "900 K": [null, null, null, null]}, "conductivity_over_relaxation_time_by_axis_1e18_per_ohm_m_s": {"a": {"300 K": [0.0061, 0.061, 0.61, 5.5], "600 K": [0.0039, 0.039, 0.39, 3.7], "900 K": [0.0026, 0.026, 0.26, 2.5]}, "c": {"300 K": [null, null, null, null], "600 K": [null, null, null, null], "900 K": [null, null, null, null]}}, "fermi_level_below_the_valence_band_top_eV": {"300 K": [-0.16, -0.1, -0.04, 0.03], "600 K": [-0.4, -0.28, -0.16, -0.04], "900 K": [-0.66, -0.48, -0.3, -0.12]}, "conductivity_mass_in_electron_masses": {"300 K": [null, null, null, null], "600 K": [null, null, null, null], "900 K": [null, null, null, null]}, "seebeck_mass_in_electron_masses": {"300 K": [8.0, 8.0, 8.0, 8.3], "600 K": [7.9, 7.9, 7.9, 7.8], "900 K": [7.0, 7.0, 7.0, 6.9]}, "highest_power_factor_over_relaxation_time_1e10_W_per_m_K2_s": {"300 K": null, "600 K": null, "900 K": null}, "doping_at_that_power_factor_per_cm3": {"300 K": null, "600 K": null, "900 K": null}, "seebeck_coefficient_at_that_power_factor_microvolt_per_K": {"300 K": null, "600 K": null, "900 K": null}, "gap_of_these_bands_eV": 3.97}, "ground_state": {"method": "r²SCAN", "program": "dft", "energy_above_hull_meV_per_atom": 61, "magnetic_order": "none"}, "notes_on_the_results": {"notes": ["The holes are so heavy that they may hop rather than move in bands, which the calculation assumes.", "HSE06's levels were calculated at every k-point. A rough fit to them, from r²SCAN's bands, served only to choose the first of those k-points.", "The bands have a gap of 3.97 eV, against a gap of 1.86 eV in r²SCAN with spin–orbit coupling.", "Within 0.3 eV of their top, the valence bands have maxima at the zone-boundary point k = (0, 0, 1) (one valley), at a point near k = (0, 0, 0.67) (2 valleys, in one spin–orbit branch, 0.05 eV lower), at the zone-boundary point k = (0, 0, 1) (one valley, in one spin–orbit branch, 0.09 eV lower), at the zone-boundary point k = (0, 0, 1) (one valley, in one spin–orbit branch, 0.11 eV lower) and further off at other points. Here k is in the reciprocal axes of the conventional cell. Valleys with a barrier of under 15 meV between them count as one. Where the coupling parts the spins, a valley that is named for a point may lie beside it. Where two bands cross, the interpolation can make the crossing look like a valley.", "The sums count the calculated bands' states within 1.2 eV of the band edges, with BoltzTraP2's limit on the Fermi function's argument (fd._FD_XMAX) set to 60. For the second set, our script finds the mean squared velocity at each energy in bins of 0.005 meV, on up to eight randomly shifted k-meshes.", "BoltzTraP2 interpolated the bands from 36 k-points that symmetry leaves distinct, and misses further points near the edges by about 2 meV. As a check, the sums were repeated with those further points in the interpolation, with other random shifts. That changes the given tables of Seebeck coefficients and conductivities by 9% or less, with a coefficient's size taken as at least 86 μV/K and at most 500. Any that it changes by over 10%, or doesn't give, is null, as is an axis's coefficient wherever its conductivity is. So is any mass or power factor that rests on one, or itself changes by over 10%, or whose best doping isn't settled.", "The remaining notes are on the crystal's structure and ground state.", "Another structure of this formula, one from Alexandria in space group C2, lies 7 meV per atom below the crystal."]}, "run_times": {"this_property": ["r²SCAN+SOC single point with band energies, 2 runs (11 atoms, 75 k-points): 14 s (bands at 30 k-points) and 16 s (bands at 46 k-points) on 16 vCPUs (AMD EPYC).", "r²SCAN+SOC single point with band energies (11 atoms, 75 k-points, bands at 6 k-points): 21 s on 4 vCPUs (AMD EPYC).", "Gaussian-process model of a hybrid's correction to the bands, 4 runs: 2 s each on 4 vCPUs (AMD EPYC), summing to 8 s.", "HSE06+SOC single point with band energies, 3 runs (11 atoms, 3×3×3 k-mesh, light settings): from 61 s (bands at 18 k-points) to 88 s (bands at 14 k-points) on 16 vCPUs (AMD EPYC), summing to 3.5 min.", "HSE06+SOC single point with band energies (11 atoms, 3×3×3 k-mesh, bands at 76 k-points, light settings): 9.3 min on 16 vCPUs (Intel Xeon).", "BoltzTraP2, band interpolation and Boltzmann transport, 2 runs (11 atoms, 32 bands): 45 s (36 irreducible k-points) and 46 s (76 irreducible k-points) on 4 vCPUs (Intel Xeon).", "BoltzTraP2, band interpolation and search for valleys (11 atoms, 32 bands, 36 irreducible k-points): 4 s on 4 vCPUs (Intel Xeon).", "Together these used 3.7 vCPU-hours."]}}